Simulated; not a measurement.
{"formula": "Ba2Y3Si2O8F5", "space_group": "Pba2", "property": "refractive index and optical absorption", "method": {"name": "r²SCAN by independent particles, moved to HSE06's gap, without excitons, local fields, phonons or spin–orbit coupling", "program": "dft", "known_error": "In our tests on 54 crystals with direct gaps over 1.2 eV, it missed the refractive index measured below the gap by 3% on average, while Abbe numbers were about a quarter too high, and absorption near the edge was often only half the measured."}, "notes": ["The onsets share the error of HSE06's gap. In our tests on 19 crystals other than halides to which it gave over 6 eV, HSE06 missed the measured gap, mostly an edge of absorption, by 0.65 eV on average, and was usually too narrow.", "The remaining notes are on the crystal's structure and ground state.", "The gap in r²SCAN is typically 20 to 30% too narrow, by our tests."], "structure": {"cell": {"a": 8.874, "b": 12.647, "c": 5.095}, "sites": [["Ba", "4c", 0.1414, 0.2945, 0], ["Y", "2a", 0, 0, 0.0042], ["Y", "4c", 0.1781, 0.5609, 0.444], ["Si", "4c", 0.0766, 0.8429, 0.4386], ["O", "4c", 0.0825, 0.8581, 0.7536], ["O", "4c", 0.0885, 0.1264, 0.3176], ["O", "4c", 0.1222, 0.7259, 0.3339], ["O", "4c", 0.1873, 0.9259, 0.2804], ["F", "2b", 0, 0.5, 0.1551], ["F", "4c", 0.0622, 0.4102, 0.6093], ["F", "4c", 0.2273, 0.0779, 0.8436]], "relaxed_in": "r²SCAN", "starting_structure": "a measured one from the Crystallography Open Database"}, "values": {"refractive_index_at_long_wavelengths": 1.68, "electronic_permittivity": 2.81, "refractive_index_at_589_nm": 1.69, "refractive_index_at_589_nm_by_polarisation": {"along a": 1.68, "along b": 1.71, "along c": 1.68}, "birefringence_at_long_wavelengths": 0.024, "birefringence_at_589_nm": 0.025, "abbe_number": 68, "onset_of_direct_absorption_at_1_per_μm_eV": 7.4, "onset_above_band_gap_eV": 0.7, "onset_of_direct_absorption_at_10_per_μm_eV": 7.75, "direct_absorption_at_589_nm_per_μm": 0, "efficiency_of_an_ideal_solar_cell_0.5_μm_thick_by_direct_absorption_percent": 0.0}, "ground_state": {"method": "r²SCAN", "program": "dft", "energy_above_hull_meV_per_atom": 3, "magnetic_order": "none"}, "notes_on_the_results": {"notes": ["Every transition is moved up by 1.07 eV, which makes the least direct gap 6.70 eV, as in HSE06. That is also its band gap.", "The transition across r²SCAN's least direct gap, at Γ, is forbidden or nearly so: its Kane energy 2|p|²/m is under 0.01 eV. The first transition at that point whose mean Kane energy is 1 eV or more lies 0.86 eV higher.", "Direct absorption that is under 1 per μm, but can still matter in a thick piece, begins at the least direct gap of 6.70 eV.", "Some polarisation reaches 1 per μm at 7.32 eV, and at 7.57 eV all of them do, a spread of 0.25 eV. By axis, it is first reached at 7.32 eV along a, 7.42 eV along b and 7.57 eV along c.", "Up to 14 eV, the mean ε₂, smoothed, has a peak of 4.1 at 10.5 eV."]}, "run_times": {"this_property": ["HSE06 single point with band energies (40 atoms, 18 k-points, bands at 3 k-points): 61 s on 32 vCPUs (AMD EPYC).", "r²SCAN single point with independent-particle optics, 2 runs (40 atoms, 36 k-points): 41 s (1 k-point for the optics, 133 empty bands) and 10 min (180 empty bands) on 16 vCPUs (AMD EPYC).", "Together these used 3.5 vCPU-hours."]}}